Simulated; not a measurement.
{"formula": "Cs3Al2Sb3", "space_group": "P2_1/m", "property": "point defect", "of": {"defect": "Gd on Cs's site", "site": ["Cs", "2e", 0.9632, 0.25, 0.5973]}, "method": {"name": "HSE06 supercell at one k-point, with the atoms held where r²SCAN+rVV10 left them after a search in PBEsol, and corrected for its size, with the 4f electrons of Gd held in the core, as many as Gd³⁺ has", "program": "VASP 6.6.1, with our DFT code for the band gap and the permittivities, and pydefect 0.10.1 for the correction", "known_error": "This sort of defect wasn't checked systematically, but donors' levels deeper than 0.1 eV were 0.3 eV from measured ones on average, and anion vacancies' 0.5 eV; any level at which the 4f shell of Gd gains or loses an electron is missing, and so is any charge that needs one."}, "notes": ["Charges from +2 to −2 were calculated, in a supercell of 48 atoms whose images lie 10.7 Å apart. There, at one mean-value k-point, away from Γ, VASP relaxed 21 defect structures with PBEsol, and then, with r²SCAN+rVV10, the best at each charge that the defect held. A relaxation stops, often at its first step in the second functional, once it is predicted to gain under 4 meV more in the first or 8 meV in the second, and that gain is counted. One that runs out of steps may have up to 50 meV left. The size correction (after Kumagai and Oba) uses a static permittivity of 9.7 to 15.3 by axis. Of three sites it is on the one that is lowest at a charge of +2, by 0.51 and 0.90 eV in PBEsol. Its other charges were started only there, and on another site its levels may differ.", "The 4f electrons of Gd are held in the core, so any band edge, level or trapping that they would bring is left out.", "The remaining notes are on the crystal's structure and ground state.", "Without spin–orbit coupling, a narrow gap in r²SCAN+rVV10 of a compound of Sb, Te, Hg or Tl can be too wide as well as too narrow."], "values": {"host_band_gap_eV": 1.26, "stable_charges": [2, 1, 0], "transition_levels": [{"charges": "+2/+1", "above_valence_band_eV": 0.52, "below_conduction_band_eV": 0.73}, {"charges": "+1/0", "above_valence_band_eV": 0.78, "below_conduction_band_eV": 0.48}]}, "structure": {"cell": {"a": 8.562, "b": 6.374, "c": 11.609, "beta": 109.52}, "sites": [["Cs", "2e", 0.0352, 0.25, 0.1455], ["Cs", "2e", 0.3499, 0.25, 0.9416], ["Cs", "2e", 0.9632, 0.25, 0.5973], ["Al", "4f", 0.4886, 0.4992, 0.3476], ["Sb", "2e", 0.3171, 0.25, 0.4629], ["Sb", "2e", 0.6812, 0.25, 0.2682], ["Sb", "2e", 0.718, 0.25, 0.8219]], "relaxed_in": "r²SCAN+rVV10", "starting_structure": "a guess, made by putting other elements into another crystal's structure, and relaxing or resizing it with learned potentials"}, "ground_state": {"method": "r²SCAN+rVV10", "program": "our DFT code", "energy_above_hull_meV_per_atom": 0, "magnetic_order": "none"}, "notes_on_the_results": {"notes": ["VASP then ran HSE06 on four of the defect's structures and on the perfect cell, with the atoms held. Those are the states that were stable in r²SCAN or might become so, and the hybrid hasn't tested any other charge. The valence-band top is the perfect cell's highest level, moved by r²SCAN's step from its k-point to the true top, and the gap of 1.3 eV is HSE06's by our DFT code. These values leave out spin–orbit coupling, which narrows the ground state's gap by 0.02 eV.", "As the Fermi level rises through the gap, the defect's charge goes from +2 to +1, then 0. (+2/+1) lies 0.52 eV above the valence-band top and 0.73 eV below the conduction-band bottom. (+1/0) lies 0.78 eV above the valence-band top and 0.48 eV below the conduction-band bottom. No negative state was found to be stable in the gap (though the crossing (0/−1) lies only 0.18 eV inside the conduction band).", "Counting from the valence-band top, the study from r²SCAN+rVV10's energies, in the same gap, has (+2/+1) at 0.50 eV; (+1/0) at 0.79 eV.", "At a charge of +2, it has 5 Sb at 3.08 to 3.25 Å and 4 Al at 3.16 to 3.19 Å, where Cs had 7 Sb at 3.78 to 4.32 Å, 5 Cs at 4.08 to 4.36 Å and 4 Al at 4.42 Å (of which 5 Cs are now 4.66 to 5.45 Å away and 3 Sb are now 5.38 to 5.83 Å away), and lies 1.9 Å off the site. At a charge of +1, with one unpaired electron, it has 5 Sb at 3.04 to 3.19 Å and 4 Al at 3.08 to 3.12 Å, where Cs had 7 Sb at 3.78 to 4.32 Å, 5 Cs at 4.08 to 4.36 Å and 4 Al at 4.42 Å (of which 5 Cs are now 4.68 to 5.73 Å away and 3 Sb are now 5.65 to 6.02 Å away), and lies 2.1 Å off the site. At a charge of 0, it has 5 Sb at 2.92 to 3.28 Å and 4 Al at 3.01 to 3.07 Å, where Cs had 7 Sb at 3.78 to 4.32 Å, 5 Cs at 4.08 to 4.36 Å and 4 Al at 4.42 Å (of which 5 Cs are now 4.71 to 5.84 Å away and 3 Sb are now 5.59 to 6.12 Å away), and lies 2.2 Å off the site.", "At a charge of +1 and 0 it has moved so far that it is really an interstitial beside a vacancy. Only the nearest neighbours are listed, so longer bonds may be left out."]}, "run_times": {"this_property": ["Our DFT code, r²SCAN single point (16 atoms, 18 k-points): 5 s on 4 vCPUs (AMD EPYC).", "Our DFT code, r²SCAN single point (16 atoms, 72 k-points): 6 s on 16 vCPUs (AMD EPYC).", "Our DFT code, r²SCAN single point with band energies, 2 runs (16 atoms, 18 k-points): 6 s (bands at 27 k-points) and 8 s (bands at 56 k-points) on 16 vCPUs (AMD EPYC).", "Our DFT code, r²SCAN single point with band energies (16 atoms, 36 k-points, bands at 4 k-points): 10 s on 4 vCPUs (AMD EPYC).", "Our DFT code, HSE06 single point with band energies (16 atoms, 24 k-points, bands at 4 k-points): 1.8 min on 32 vCPUs (AMD EPYC).", "Our DFT code, r²SCAN DFPT Γ-point phonons, permittivity and Born charges with their ground state (16 atoms, 36 k-points, further k-points of its own for the field's response): 71 s on 16 vCPUs (AMD EPYC).", "pydefect, finite-size charge corrections, 22 runs: 1 to 3 s each on 4 vCPUs (AMD EPYC), summing to 39 s.", "Its runs, timed or not, include those on the perfect crystal, and the semilocal search for the defect's structures."]}}